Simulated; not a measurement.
{"formula": "SrMgP2O7", "space_group": "P2_1/c", "property": "band gap", "method": {"name": "HSE06, without phonons or spin–orbit coupling, but for the values that name the coupling", "program": "dft"}, "values": {"band_gap_eV": 7.39, "gap_type": "direct", "valence_top_at": "Γ", "conduction_bottom_at": "Γ", "least_direct_gap_eV": 7.39, "band_gap_with_spin_orbit_eV": 7.39}, "structure": {"cell": {"a": 5.312, "b": 8.291, "c": 13.748, "beta": 112.15}, "sites": [["Sr", "4e", 0.0077, 0.1609, 0.2213], ["Mg", "4e", 0.2854, 0.6493, 0.6089], ["P", "4e", 0.3355, 0.2, 0.02], ["P", "4e", 0.4218, 0.0352, 0.6672], ["O", "4e", 0.1081, 0.1892, 0.9123], ["O", "4e", 0.203, 0.0635, 0.7109], ["O", "4e", 0.2748, 0.0966, 0.1007], ["O", "4e", 0.312, 0.6165, 0.7642], ["O", "4e", 0.3239, 0.1143, 0.5526], ["O", "4e", 0.3797, 0.668, 0.4773], ["O", "4e", 0.4734, 0.6409, 0.1534]], "relaxed_in": "r²SCAN", "starting_structure": "a measured one from the Crystallography Open Database"}, "ground_state": {"method": "r²SCAN", "program": "dft", "energy_above_hull_meV_per_atom": 0, "band_gap_eV": 6.26, "magnetic_order": "none"}, "notes_on_the_results": {"notes": ["Spin–orbit coupling doesn't change the gap in r²SCAN on this structure, and so is taken not to change HSE06's."], "on_the_method": {"known_error": "In our tests on 19 crystals other than halides to which it gave over 6 eV, HSE06 missed the measured gap, mostly an edge of absorption, by 0.65 eV on average, and was usually too narrow."}}, "run_times": {"this_property": ["HSE06 single point with band energies (44 atoms, 18 k-points, bands at 1 k-point): 31 s on 32 vCPUs (AMD EPYC).", "r²SCAN+SOC single point with band energies (44 atoms, 24 k-points, with a search for the band edges over many further k-points): 34 s on 16 vCPUs (AMD EPYC).", "Together these used 26 vCPU-minutes.", "Of these, the runs added for a study of the band edges with spin–orbit coupling (methods run: r²SCAN+SOC) used 9.1 vCPU-minutes.", "A calculation may also rest on runs that weren't added for it."]}}